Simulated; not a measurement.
{"formula": "Pt2CoGe", "space_group": "Fmmm", "property": "altermagnetism and spin splitting", "method": {"name": "r²SCAN", "program": "dft", "known_error": "Its classing of a given order agreed with a second analysis for all 137 antiferromagnets in our tests, so it is as sure as the calculated order and structure."}, "notes": ["The values leave out spin–orbit coupling.", "The remaining notes are on the crystal's structure and ground state.", "r²SCAN puts the magnetic metals Cr, Fe and Co too low in energy beside many of their compounds, so one that has been made can seem unstable, most of all where that element is among its competing phases.", "r²SCAN can give a metal moments that are too large, or that the real one lacks, and can choose the wrong order."], "values": {"is_altermagnet": false, "largest_spin_moment_within_a_sphere_μB": 1.71}, "structure": {"cell": {"a": 7.477, "b": 7.57, "c": 7.973}, "sites": [["Pt", "8f", 0.25, 0.25, 0.25], ["Pt", "8g", 0.1943, 0, 0], ["Co", "8h", 0, 0.3076, 0], ["Ge", "8i", 0, 0, 0.2589]], "relaxed_in": "r²SCAN", "starting_structure": "a calculated one from the Alexandria database"}, "ground_state": {"method": "r²SCAN", "program": "dft", "energy_above_hull_meV_per_atom": 90, "magnetic_order": "antiferromagnetic"}, "notes_on_the_results": {"notes": ["In the calculated order, spins are parallel out to 2.91 Å, and opposed in all of the Co–Co pairs at 3.84 Å and in none at 4.08 Å. The real crystal's pattern can be another.", "It isn't an altermagnet, since a translation takes one spin's atoms to the other's, which makes the two spins' bands the same at every k-point. None of the orders that were searched is one."]}}